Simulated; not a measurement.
{"formula": "CsTaB2O6", "space_group": "Pmn2_1", "property": "point defect", "of": {"defect": "O vacancy", "site": ["O", "2a", 0, 0.0382, 0.3827]}, "method": {"name": "r²SCAN supercell at one k-point, searched from several starting structures in PBEsol, corrected for its size, and set against HSE06's band edges", "program": "VASP 6.6.1, with our DFT code for the band edges and the permittivity, and pydefect 0.10.1 for the correction", "known_error": "Seven anion vacancies' levels were 0.6 eV from measured ones on average; formation energies were 0.5 eV off for Schottky and Frenkel pairs, nearly all in halides, and a like calculation of neutral oxygen vacancies was 0.8 eV off."}, "notes": ["In such a compound of Ta, HSE06's gap may be too wide as well as too narrow, and the levels' depths err with it. The edges' error also passes into the formation energies of charged states, and of those with a shallow or localised carrier.", "The remaining notes are on the crystal's structure and ground state.", "In a wide-gap oxide of Ti, V, Nb, Ta, Mo or W, the gap in r²SCAN is typically 0 to 15% below the measured edge of absorption, by our tests."], "caution": "Some of these results are doubtful; see the notes after them.", "values": {"host_band_gap_eV": 4.94, "stable_charges": [2, 1, 0], "further_charges_may_be_stable": true, "transition_levels": [{"charges": "+2/+1", "above_valence_band_eV": 3.93, "below_conduction_band_eV": 1.01, "kind": "electron localised at the defect"}, {"charges": "+1/0", "above_valence_band_eV": null, "below_conduction_band_eV": null}], "formation_energy_with_fermi_level_at_valence_band_top_eV": {"+2": -6.14, "+1": -2.22, "0": null}, "formation_energy_with_fermi_level_in_mid_gap_eV": -1.21, "growth_for_these_energies": {"favours_the_defect": "most", "chemical_potentials_from_elements_at_0_K_eV": {"O": -4.09}, "in_equilibrium_with": ["solid Cs₃Ta₅O₁₄ from the Materials Project", "solid TaB from the Materials Project", "solid Cs₂B₄O₇ (structure by analogy)"]}, "opposite_growth": {"chemical_potentials_from_elements_at_0_K_eV": {"O": -1.1}, "in_equilibrium_with": ["O₂ gas at 1000 K and 1 bar"], "adds_to_formation_energy_eV": 2.99}, "unpaired_electrons": {"+2": 0, "+1": 1}, "capture_of_a_carrier": {"charge_before": 1, "captures": "hole", "zero_phonon_line_eV": 3.93, "relaxation_energy_eV": 1.25, "mean_phonon_energy_meV": 86, "huang_rhys_factor": null, "classical_barrier_to_nonradiative_capture_eV": 1.44, "emission_peak_if_radiative_eV": 2.68, "emission_width_at_300_K_eV": 0.8}}, "structure": {"cell": {"a": 7.606, "b": 3.91, "c": 9.834}, "sites": [["Cs", "2a", 0, -0.0164, 0], ["Ta", "2a", 0, 0.5592, 0.3852], ["B", "4b", 0.1626, 0.4938, 0.6741], ["O", "2a", 0, 0.0382, 0.3827], ["O", "2a", 0, 0.4806, 0.7402], ["O", "4b", 0.1756, 0.5334, 0.5378], ["O", "4b", 0.1914, 0.5368, 0.2517]], "relaxed_in": "r²SCAN", "starting_structure": "a measured one from the Crystallography Open Database"}, "ground_state": {"method": "r²SCAN", "program": "our DFT code", "energy_above_hull_meV_per_atom": 0, "magnetic_order": "none"}, "notes_on_the_results": {"notes": ["Charges from +2 to 0 were calculated, in a supercell of 80 atoms whose images lie 10.9 Å apart. There, at one mean-value k-point, away from Γ, VASP relaxed nine defect structures with PBEsol, and then, with r²SCAN, the best at each charge that the defect held. A relaxation stops, often at its first step in the second functional, once it is predicted to gain under 4 meV more in the first or 8 meV in the second, and that gain is counted. One that runs out of steps may have up to 50 meV left. The size correction (after Kumagai and Oba) uses a static permittivity of 10 to 22 by axis. Of three sites it is on the one that is lowest at a charge of +2, by 2.18 and 2.51 eV in PBEsol. Its other charges were started only there, and on another site its levels may differ. Of the four sites that O has, only three were calculated.", "Aligned by the mean electrostatic potential, HSE06's valence-band top lies 0.74 eV below r²SCAN's, and its conduction-band bottom 0.24 eV above r²SCAN's, whose gap is 3.95 eV with the supercell's settings. These values leave out spin–orbit coupling, which narrows the ground state's gap by 0.05 eV. Unless it is said below, a deep level stays put while those edges move, so its depth changes by that edge's shift.", "At the level (+2/+1) the electron is localised on a single Ta (one with 5 O neighbours). Its energy is taken from the orbital that it fills, in the distorted cell with that orbital empty, since r²SCAN would spread it out, and moves with the conduction-band bottom from r²SCAN to HSE06. The level (+1/0) isn't given: a further electron may well be held like the one before it, but this method can't show how deeply. It isn't known whether the defect can turn negative.", "At a charge of +2, its 2 nearest Ta (at first 1.87 to 2.04 Å away) move by up to 0.4 Å outwards and 0.1 Å inwards. At a charge of +1 the defect has the localised electron. 62% of its orbital is on one Ta, with 10% on another Ta nearby. The first Ta's 5 bonds to O, of 1.79 to 1.99 Å, lengthen by between 0.00 and 0.12 Å.", "At a charge of +1 the defect can capture a hole from the valence-band top, which frees 3.93 eV. The atoms then move, by 4.2 amu^½ Å in mass-weighted distance, and give 1.25 eV to phonons, so the emission peaks at 2.68 eV. Of that relaxation, 0.46 eV is the correction for the cell's size, mostly for the ions' polarisation beyond it. The motion and its forces are only those within the cell. By the forces that set off that motion, the phonons' mean energy is 86 meV, and so the Huang–Rhys factor is 14. That makes the band 0.77 eV wide at half its height in the cold, and 0.80 eV at 300 K. The two states' parabolas cross 1.4 eV up, which is the classical barrier to capture without light. Any error in HSE06's gap passes into these energies. Stiff modes rule the phonons' mean energy, and far softer ones the atoms' motion, so that Huang–Rhys factor can't be trusted. The hole is taken from its band's edge, though by this method it first traps itself in this crystal, by 1.06 eV, which would lower the zero-phonon line by as much. In our tests in GaN, this method's emission peaks were 0.15 to 0.9 eV too low.", "These further numbers aren't settled. A state at a charge of 0 isn't counted, since this method can't put a further, loosely held electron on the same footing as the trapped first one. If it is counted, then by r²SCAN's own states, at +2, +1 and 0, without the trapped one, (+1/0) lies 0.37 eV inside the conduction band. A carrier in a wide orbital is counted from its band edge there, and moves with it from r²SCAN to HSE06. The energy of so spread an electron depends on the cell. At its one k-point, the perfect crystal's lowest empty level lies 0.35 eV above the conduction-band bottom.", "These numbers aren't settled, and are only for information. With the Fermi level at the valence-band top, the formation energy came out at 2.66 eV or less at a charge of 0. A bound isn't a run's energy, but that of the next charge with a weakly bound carrier added.", "O₂ is taken as no richer than at 1000 K and 1 bar, and all else is at 0 K. With the Fermi level less than 3.07 eV above the valence-band top its energy is below zero, so it would form until it had pushed the Fermi level back."]}, "run_times": {"this_property": ["Our DFT code, r²SCAN single point (20 atoms, 36 k-points): 14 s on 4 vCPUs (AMD EPYC).", "Our DFT code, HSE06 single point with band energies (20 atoms, 20 k-points, bands at 3 k-points): 68 s on 16 vCPUs (AMD EPYC).", "Our DFT code, r²SCAN single point with band energies (20 atoms, 72 k-points, bands at 4 k-points): 21 s on 4 vCPUs (AMD EPYC).", "Our DFT code, r²SCAN DFPT Γ-point phonons, permittivity and Born charges with their ground state (20 atoms, 36 k-points, further k-points of its own for the field's response): 64 s on 16 vCPUs (AMD EPYC).", "pydefect, finite-size charge corrections, 12 runs: 2 to 9 s each on 4 vCPUs, summing to 41 s.", "Its runs, timed or not, include those on the perfect crystal, and any on an element, but not those behind its hull of competing phases."]}}